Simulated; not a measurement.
{"material": "HfW₂ on H-terminated diamond(001)", "family": "contacts to diamond", "design": {"semiconductor": "diamond", "face": "(001)", "contact": "HfW2", "termination": "H"}, "name": "HfW₂ on H-terminated diamond(001)", "semiconductor": "diamond", "semiconductor_face": "(001)", "contact": "HfW2", "contact_structure": "relaxed from COD 1538989", "contact_space_group": "Fd-3m", "spin": "none, so any magnetic order is left out", "terminating_element": "H", "segregated_element": null, "method": "Periodic cells of alternating semiconductor and contact, each with two interfaces and its own orientation of the contact, which takes the strain. The learned potential PET-MAD chose each cell's endings and arrangement. Our DFT code then relaxed all but the semiconductor's middle in r²SCAN (PAW, 480 eV). A barrier joins r²SCAN's Fermi level to the bulk's HSE06 band edges through the electrostatic potential in that middle, with spin–orbit coupling in the valence edge. It and the interface energy are means of the cell's two interfaces. The interface energy is against the bulk semiconductor and the strained contact, whose strain energy is the learned potential's, at the chemical potentials given, which are in the middle of any range that is left free, and against the pure element for any added atoms. That with no reservoir has each cell at the potentials that favour it least, of those that the two crystals allow. A relaxation has settled once its forces are under 0.12 eV/Å and the next step promises under 0.03 eV, or once they are under 0.35 eV/Å and two steps have gained under 0.03 eV.", "check_against_measurements": {"summary": "This method failed its comparison with measurements on such contacts. Against published hole barriers of 38 contacts on bare or terminated diamond, it was 0.62 eV off (root mean square), and 0.31 eV too high on average. The difference between two contacts or terminations was 0.66 eV off, which ties with the 0.67 eV of predicting none. Compounds and interface energies are unchecked. That comparison came before terminated faces were made to keep their order, and a rerun of most of those cases was no better. The calculated gap is 5.30 eV, against a measured 5.47 (as quoted by Baumann and Nemanich, Journal of Applied Physics 83, 2072, 1998). So these values are this method's, and aren't known to be a real contact's.", "properties": {}}, "notes": ["with one cell, the barrier is that of the arrangement found, and another search could give a different one", "every interface is clean and at 0 K; the search lets the outer 3 to 4 Å of each crystal mix, which for a reactive metal can take up most or all of the contact, as that may be only 11 Å thick", "the search is short and can miss the lowest arrangement, and the barriers have no image lowering or band bending", "the k-mesh is shifted to leave out the zone's centre, so states at a band's very edge aren't sampled; a negative barrier means that the Fermi level lies in the band, and its size is rough", "VASP supplied the band edges' small steps from the k-mesh to the true extrema, and the spin–orbit shift", "each face has one terminating atom for each of its outer atoms, and the search favoured arrangements that keep that layer on it under the contact"], "electron_barrier_eV": 4.6, "hole_barrier_eV": 0.7, "hse06_band_gap_eV": 5.3, "interface_energy_J_per_m2": 3.02, "interface_energy_with_no_reservoir_J_per_m2": 3.07, "values_are": "means over the cells", "cells_without_a_result": 0, "barrier_standard_error_eV": 0.14, "barrier_standard_error_is": "from the 0.14 eV by which such a contact's cells usually scatter", "chemical_potentials_against_the_elements_eV": {"C": 0.0, "Hf": -0.25, "W": -0.12}, "cells": [{"contact_face": "(110)", "contact_strains_percent": [-0.4, -6.1], "area_angstrom2": 38.0, "formula": "C132H12Hf12W22", "electron_barrier_eV": 4.6, "hole_barrier_eV": 0.7, "interface_energy_J_per_m2": 3.02, "k_mesh": [6, 4, 1], "largest_force_eV_per_angstrom": 0.306, "relaxation_settled": true, "thickest_mixed_layer_angstrom": 0.0, "contact_atoms": 34, "contact_atoms_over_3.6_angstrom_from_the_semiconductors": 34, "structure_from_the_learned_potential": {"lattice_angstrom": [[5.035, 0.0, 0.0], [0.0, 7.553, 0.0], [0.142, -0.134, 40.348]], "species": ["W", "W", "Hf", "Hf", "W", "W", "Hf", "Hf", "W", "W", "H", "H", "H", "H", "H", "H", "C", "C", "C", "C", "C", "C", "C", "C", "C", "C", "C", "C", "C", "C", "C", "C", "C", "C", "C", "C", "C", "C", "C", "C", "C", "C", "C", "C", "C", "C", "C", "C", "C", "C", "C", "C", "C", "C", "C", "C", "C", "C", "C", "C", "C", "C", "C", "C", "C", "C", "C", "C", "C", "C", "C", "C", "C", "C", "C", "C", "C", "C", "C", "C", "C", "C", "C", "C", "C", "C", "C", "C", "C", "C", "C", "C", "C", "C", "C", "C", "C", "C", "C", "C", "C", "C", "C", "C", "C", "C", "C", "C", "C", "C", "C", "C", "C", "C", "C", "C", "C", "C", "C", "C", "C", "C", "C", "C", "C", "C", "C", "C", "C", "C", "C", "C", "C", "C", "C", "C", "C", "C", "C", "C", "C", "C", "C", "C", "C", "C", "C", "C", "H", "H", "H", "H", "H", "H", "W", "W", "Hf", "Hf", "W", "W", "Hf", "Hf", "W", "W", "W", "W", "W", "W", "Hf", "Hf", "W", "W", "W", "W", "Hf", "Hf", "W", "W"], "cartesian_positions_angstrom": [[3.687, 5.129, -15.636], [1.169, 5.127, -15.636], [2.427, 0.417, -15.622], [4.945, 2.286, -15.623], [4.946, 6.997, -14.208], [2.429, 3.264, -14.204], [2.428, 6.117, -13.083], [4.944, 4.145, -13.076], [3.686, 1.352, -12.967], [1.171, 1.353, -12.969], [3.795, 3.779, -9.832], [1.241, 1.265, -9.833], [1.237, 6.299, -9.822], [1.241, 3.779, -9.841], [3.795, 6.3, -9.829], [3.799, 1.266, -9.832], [4.229, 3.78, -8.828], [0.806, 6.297, -8.816], [0.808, 1.263, -8.827], [0.808, 3.782, -8.836], [4.227, 6.298, -8.823], [4.23, 1.265, -8.824], [1.167, 0.007, -8.015], [3.871, 5.038, -8.016], [3.872, 0.007, -8.017], [3.868, 2.523, -8.016], [1.164, 5.034, -8.015], [1.166, 2.526, -8.024], [2.518, 5.043, -7.205], [2.52, 0.002, -7.206], [2.514, 2.517, -7.207], [5.036, 7.557, -7.026], [0.002, 2.521, -7.032], [5.035, 5.039, -7.024], [2.517, 6.3, -6.277], [2.517, 3.779, -6.286], [2.518, 1.26, -6.278], [0.001, 1.265, -6.177], [5.03, 3.778, -6.178], [5.037, 6.297, -6.176], [3.764, 6.294, -5.34], [1.273, 1.26, -5.336], [1.272, 3.777, -5.344], [1.273, 6.291, -5.336], [3.757, 3.779, -5.34], [3.764, 1.257, -5.338], [1.272, 5.03, -4.448], [3.765, 5.037, -4.449], [1.272, 2.522, -4.449], [3.764, 2.519, -4.45], [1.272, -0.001, -4.45], [3.763, 7.551, -4.449], [2.518, 0.0, -3.561], [2.518, 2.518, -3.561], [2.518, 5.036, -3.561], [0.0, 0.0, -3.561], [0.0, 2.518, -3.561], [0.0, 5.036, -3.561], [2.518, 1.259, -2.67], [2.518, 3.777, -2.67], [2.518, 6.294, -2.67], [0.0, 1.259, -2.67], [0.0, 3.777, -2.67], [5.036, 6.294, -2.67], [3.777, 6.294, -1.78], [3.777, 1.259, -1.78], [3.777, 3.777, -1.78], [1.259, 6.294, -1.78], [1.259, 1.259, -1.78], [1.259, 3.777, -1.78], [3.777, 7.553, -0.89], [3.777, 2.518, -0.89], [3.777, 5.036, -0.89], [1.259, 7.553, -0.89], [1.259, 2.518, -0.89], [1.259, 5.036, -0.89], [0.0, 5.036, 0.0], [0.0, 0.0, 0.0], [0.0, 2.518, 0.0], [2.518, 5.036, 0.0], [2.518, 0.0, 0.0], [2.518, 2.518, 0.0], [0.0, 6.294, 0.89], [0.0, 1.259, 0.89], [0.0, 3.777, 0.89], [2.518, 6.294, 0.89], [2.518, 1.259, 0.89], [2.518, 3.777, 0.89], [1.259, 3.777, 1.78], [1.259, 6.294, 1.78], [1.259, 1.259, 1.78], [3.777, 3.777, 1.78], [3.777, 6.294, 1.78], [3.777, 1.259, 1.78], [1.259, 5.036, 2.67], [1.259, 7.553, 2.67], [1.259, 2.518, 2.67], [3.777, 5.036, 2.67], [3.777, 7.553, 2.67], [3.777, 2.518, 2.67], [2.518, 2.518, 3.561], [2.518, 5.036, 3.561], [2.518, 0.0, 3.561], [5.036, 2.518, 3.561], [5.036, 5.036, 3.561], [5.036, 0.0, 3.561], [2.518, 3.776, 4.445], [2.518, 6.295, 4.444], [2.521, 1.258, 4.444], [0.001, 3.777, 4.454], [5.034, 1.26, 4.455], [5.034, 6.293, 4.454], [1.272, 6.296, 5.336], [1.274, 1.256, 5.336], [3.764, 1.262, 5.342], [1.273, 3.776, 5.338], [3.764, 3.773, 5.337], [3.762, 6.292, 5.339], [1.279, 0.0, 6.229], [1.276, 2.515, 6.225], [3.761, 7.552, 6.226], [1.273, 5.037, 6.226], [3.761, 5.032, 6.227], [3.762, 2.519, 6.232], [5.04, 2.518, 7.066], [0.002, 7.553, 7.064], [5.035, 5.034, 7.065], [2.52, 7.55, 7.173], [2.516, 5.034, 7.168], [2.516, 2.523, 7.172], [0.003, 1.259, 7.915], [5.036, 3.777, 7.918], [5.033, 6.293, 7.913], [2.521, 3.78, 8.099], [2.52, 1.261, 8.092], [2.512, 6.291, 8.096], [1.167, 3.773, 8.906], [3.871, 3.78, 8.909], [3.872, 1.254, 8.905], [1.168, 1.265, 8.903], [1.159, 6.297, 8.906], [3.867, 6.292, 8.902], [0.807, 0.007, 9.709], [4.227, -0.005, 9.712], [4.231, 2.516, 9.708], [0.803, 5.033, 9.707], [4.225, 5.039, 9.716], [0.808, 2.518, 9.716], [3.797, 2.518, 10.712], [1.238, 0.008, 10.715], [3.793, -0.002, 10.716], [1.236, 5.034, 10.714], [1.242, 2.521, 10.721], [3.79, 5.037, 10.721], [3.829, 4.994, 13.81], [1.314, 4.997, 13.812], [2.568, 0.228, 13.92], [0.054, 2.204, 13.917], [2.574, 3.085, 15.048], [0.052, 6.903, 15.05], [0.052, 4.06, 16.468], [2.569, 5.928, 16.468], [3.829, 1.218, 16.48], [1.311, 1.219, 16.48], [2.57, 3.103, 17.864], [0.053, 6.887, 17.864], [3.828, 4.994, 19.218], [1.311, 4.994, 19.218], [0.051, 2.163, 19.222], [2.569, 0.274, 19.223], [0.052, 6.883, 20.595], [2.57, 3.106, 20.596], [1.311, 1.218, 21.972], [3.828, 1.218, 21.972], [2.569, 5.94, 21.97], [0.051, 4.05, 21.971], [2.57, 3.111, 23.326], [0.052, 6.88, 23.326]]}, "structure_relaxed_in_r2scan": {"lattice_angstrom": [[5.035, 0.0, 0.0], [0.0, 7.553, 0.0], [0.147, -0.132, 40.358]], "species": ["W", "W", "Hf", "Hf", "W", "W", "Hf", "Hf", "W", "W", "H", "H", "H", "H", "H", "H", "C", "C", "C", "C", "C", "C", "C", "C", "C", "C", "C", "C", "C", "C", "C", "C", "C", "C", "C", "C", "C", "C", "C", "C", "C", "C", "C", "C", "C", "C", "C", "C", "C", "C", "C", "C", "C", "C", "C", "C", "C", "C", "C", "C", "C", "C", "C", "C", "C", "C", "C", "C", "C", "C", "C", "C", "C", "C", "C", "C", "C", "C", "C", "C", "C", "C", "C", "C", "C", "C", "C", "C", "C", "C", "C", "C", "C", "C", "C", "C", "C", "C", "C", "C", "C", "C", "C", "C", "C", "C", "C", "C", "C", "C", "C", "C", "C", "C", "C", "C", "C", "C", "C", "C", "C", "C", "C", "C", "C", "C", "C", "C", "C", "C", "C", "C", "C", "C", "C", "C", "C", "C", "C", "C", "C", "C", "C", "C", "C", "C", "C", "C", "H", "H", "H", "H", "H", "H", "W", "W", "Hf", "Hf", "W", "W", "Hf", "Hf", "W", "W", "W", "W", "W", "W", "Hf", "Hf", "W", "W", "W", "W", "Hf", "Hf", "W", "W"], "cartesian_positions_angstrom": [[3.685, 5.125, -15.584], [1.167, 5.126, -15.584], [2.426, 0.423, -15.58], [4.944, 2.276, -15.579], [4.943, 7.016, -14.192], [2.427, 3.235, -14.19], [2.426, 6.165, -12.986], [4.944, 4.088, -12.982], [3.686, 1.346, -12.876], [1.171, 1.35, -12.881], [3.791, 3.772, -9.84], [1.234, 1.255, -9.84], [1.234, 6.302, -9.841], [1.226, 3.773, -9.841], [3.809, 6.299, -9.843], [3.806, 1.254, -9.84], [4.218, 3.778, -8.829], [0.813, 6.298, -8.828], [0.811, 1.256, -8.828], [0.802, 3.779, -8.83], [4.232, 6.295, -8.831], [4.23, 1.256, -8.828], [1.173, 0.002, -8.017], [3.865, 5.04, -8.021], [3.872, -0.002, -8.019], [3.868, 2.514, -8.02], [1.164, 5.037, -8.021], [1.161, 2.518, -8.022], [2.515, 5.037, -7.212], [2.522, 0.005, -7.206], [2.514, 2.519, -7.216], [5.039, 7.558, -7.025], [-0.001, 2.524, -7.026], [5.033, 5.039, -7.027], [2.522, 6.295, -6.282], [2.512, 3.777, -6.286], [2.519, 1.266, -6.281], [0.003, 1.266, -6.177], [5.029, 3.781, -6.176], [5.039, 6.298, -6.177], [3.769, 6.294, -5.338], [1.273, 1.261, -5.337], [1.267, 3.774, -5.34], [1.275, 6.292, -5.338], [3.756, 3.775, -5.34], [3.767, 1.259, -5.339], [1.272, 5.032, -4.451], [3.764, 5.034, -4.452], [1.272, 2.519, -4.448], [3.763, 2.518, -4.45], [1.273, -0.0, -4.452], [3.763, 7.554, -4.451], [2.518, 0.0, -3.561], [2.518, 2.518, -3.561], [2.518, 5.036, -3.561], [0.0, 0.0, -3.561], [0.0, 2.518, -3.561], [0.0, 5.036, -3.561], [2.518, 1.259, -2.67], [2.518, 3.777, -2.67], [2.518, 6.294, -2.67], [0.0, 1.259, -2.67], [0.0, 3.777, -2.67], [5.036, 6.294, -2.67], [3.777, 6.294, -1.78], [3.777, 1.259, -1.78], [3.777, 3.777, -1.78], [1.259, 6.294, -1.78], [1.259, 1.259, -1.78], [1.259, 3.777, -1.78], [3.777, 7.553, -0.89], [3.777, 2.518, -0.89], [3.777, 5.036, -0.89], [1.259, 7.553, -0.89], [1.259, 2.518, -0.89], [1.259, 5.036, -0.89], [0.0, 5.036, 0.0], [0.0, 0.0, 0.0], [0.0, 2.518, 0.0], [2.518, 5.036, 0.0], [2.518, 0.0, 0.0], [2.518, 2.518, 0.0], [0.0, 6.294, 0.89], [0.0, 1.259, 0.89], [0.0, 3.777, 0.89], [2.518, 6.294, 0.89], [2.518, 1.259, 0.89], [2.518, 3.777, 0.89], [1.259, 3.777, 1.78], [1.259, 6.294, 1.78], [1.259, 1.259, 1.78], [3.777, 3.777, 1.78], [3.777, 6.294, 1.78], [3.777, 1.259, 1.78], [1.259, 5.036, 2.67], [1.259, 7.553, 2.67], [1.259, 2.518, 2.67], [3.777, 5.036, 2.67], [3.777, 7.553, 2.67], [3.777, 2.518, 2.67], [2.518, 2.518, 3.561], [2.518, 5.036, 3.561], [2.518, 0.0, 3.561], [5.036, 2.518, 3.561], [5.036, 5.036, 3.561], [5.036, 0.0, 3.561], [2.516, 3.776, 4.442], [2.52, 6.295, 4.442], [2.52, 1.259, 4.443], [0.0, 3.777, 4.453], [5.039, 1.259, 4.453], [5.038, 6.294, 4.454], [1.275, 6.294, 5.338], [1.276, 1.258, 5.339], [3.765, 1.257, 5.336], [1.273, 3.775, 5.338], [3.762, 3.776, 5.336], [3.764, 6.294, 5.337], [1.279, -0.001, 6.23], [1.278, 2.517, 6.23], [3.763, 7.552, 6.228], [1.274, 5.034, 6.229], [3.763, 5.035, 6.227], [3.761, 2.516, 6.226], [5.036, 2.516, 7.06], [0.003, 7.551, 7.063], [5.036, 5.034, 7.065], [2.522, 7.552, 7.176], [2.52, 5.033, 7.173], [2.522, 2.522, 7.176], [0.003, 1.258, 7.912], [5.038, 3.772, 7.912], [5.037, 6.293, 7.915], [2.516, 3.779, 8.104], [2.52, 1.261, 8.096], [2.519, 6.292, 8.098], [1.166, 3.779, 8.909], [3.87, 3.78, 8.904], [3.869, 1.258, 8.904], [1.171, 1.254, 8.904], [1.17, 6.29, 8.907], [3.868, 6.288, 8.907], [0.808, -0.003, 9.706], [4.227, -0.002, 9.706], [4.227, 2.519, 9.706], [0.806, 5.036, 9.713], [4.227, 5.033, 9.716], [0.808, 2.514, 9.704], [3.795, 2.525, 10.714], [1.232, -0.009, 10.718], [3.8, -0.008, 10.716], [1.232, 5.036, 10.724], [1.24, 2.523, 10.712], [3.8, 5.032, 10.726], [3.828, 4.992, 13.757], [1.313, 4.998, 13.762], [2.573, 0.179, 13.867], [0.055, 2.255, 13.862], [2.574, 3.108, 15.071], [0.054, 6.881, 15.072], [0.055, 4.067, 16.46], [2.573, 5.92, 16.46], [3.832, 1.217, 16.465], [1.314, 1.218, 16.465], [2.573, 3.094, 17.873], [0.055, 6.892, 17.873], [3.832, 4.993, 19.236], [1.314, 4.993, 19.236], [0.055, 2.161, 19.232], [2.573, 0.273, 19.232], [0.055, 6.882, 20.62], [2.573, 3.105, 20.62], [1.314, 1.217, 22.003], [3.832, 1.217, 22.003], [2.573, 5.938, 22.008], [0.055, 4.049, 22.008], [2.573, 3.116, 23.366], [0.055, 6.872, 23.366]]}}], "notes_on_the_results": {"notes": ["the search could add or remove atoms at the chemical potentials given, as if from a reservoir, and the interface energy includes what that gained; had the two crystals been their only source, with pure elements left over, the same cells would give 3.07 J/m², or less if those elements reacted in turn"]}, "run_times": ["structure search with the learned potential PET-MAD, 2 runs (111 to 178 atoms): 1,166 to 1,654 s each on 16 vCPUs (AMD EPYC).", "r²SCAN relaxation in our DFT code (178 atoms): 205 s on 16 vCPUs (AMD EPYC).", "r²SCAN single point in our DFT code (178 atoms): 511 s on 16 vCPUs (AMD EPYC)."]}